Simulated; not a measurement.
{"formula": "HgSnS", "space_group": "Cmcm", "property": "band gap", "method": {"name": "HSE06, without phonons or spin–orbit coupling, but for the values that name the coupling", "program": "dft", "known_error": "In our tests HSE06 closed several narrow gaps, of up to 0.3 eV, and an optical one of 0.75 eV. A zero can also be false where the real crystal has a lower symmetry."}, "notes": ["The calculation keeps the crystal's symmetry, so it could miss a gap that needs orbitals or charges to order, or atoms to pair."], "values": {"band_gap_eV": 0.0, "band_gap_with_spin_orbit_eV": 0.0}, "structure": {"cell": {"a": 3.771, "b": 14.245, "c": 5.855}, "sites": [["Hg", "4a", 0, 0, 0], ["Sn", "4c", 0, 0.3249, 0.25], ["S", "4c", 0, 0.7001, 0.25]], "relaxed_in": "r²SCAN+rVV10", "starting_structure": "a calculated one from the Alexandria database"}, "ground_state": {"method": "r²SCAN+rVV10", "program": "dft", "energy_above_hull_meV_per_atom": 83, "band_gap_eV": 0.0, "band_gap_with_spin_orbit_eV": 0.0, "magnetic_order": "none"}, "notes_on_the_results": {"notes": ["The valence and conduction bands overlap, by at least 0.52 eV.", "When HSE06 is made self-consistent with spin–orbit coupling, any gap is still under 0.05 eV."]}, "run_times": {"this_property": ["HSE06 single point with band energies (6 atoms, 135 k-points, bands at 5 k-points): 87 s on 16 vCPUs (AMD EPYC).", "HSE06+SOC single point (6 atoms, 135 k-points): 4.7 min on 16 vCPUs (AMD EPYC).", "Together these used 98 vCPU-minutes."]}}